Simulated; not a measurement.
{"formula": "Au2TeS", "space_group": "Cm", "property": "lattice thermal conductivity", "of": {"temperature_K": 600}, "method": {"name": "the phonons' Boltzmann equation with three-phonon, four-phonon and isotope scattering but none by electrons, and wave-like tunnelling between branches, on forces from r²SCAN+rVV10", "program": "The DFT code, phono3py 4.13 and FourPhonon 1.3, with our own scripts for the force constants", "known_error": "In our test of r²SCAN+rVV10 near 300 K on 14 crystals of layers or chains, and none of molecules, it was typically a factor of 1.4 from the measured value, and mostly too high. None of those was a metal or a magnet, or held hydrogen."}, "notes": ["Te and S are ordered here on sites with like surroundings, over which a real sample may mix them at random. The conductivity is the ordered model's. Scattering by disorder is left out, so the disordered alloy's may be several times lower, above all where it mixes unlike masses.", "The conductivity is a mean over directions, for the perfect lattice as it is at 0 K, whether or not that survives to this temperature.", "The force constants were fitted to the forces in 250 randomly displaced supercells, without the long-range forces of Born charges, which need a gap.", "Across weak bonds the value is the least sure: in three layered crystals, other random supercells moved it by 11 to 24%, and the ratio of the best direction to the worst by up to 37%.", "The strongest bonds set the cubic forces' share, which says little of a loosely held atom.", "The carriers' medians are weighted by the heat that each mode carries, and that of the free path needn't be the product of the other two. These medians follow whichever modes still carry the heat, so more scattering can raise them.", "The carriers' speed along a direction is only its part that way, and the figures that name no direction are of the mean.", "Branches are counted from the lowest at each wavevector.", "The phonons' mesh has 3,762 wavevectors, and a listed mode's share of the heat is that of all its equivalent wavevectors together. The modes nearest Γ also stand for the longer waves that the mesh misses, so their shares, and those of the lowest frequencies, depend on the mesh. The four-phonon rates are sampled at random, so the lifetime and share of a mode that is scattered mostly that way can be far off.", "Tunnelling between branches is in the conductivity, and is left out of the shares of the heat and of the medians.", "The grains' walls are taken to scatter every phonon. The values by axis within one grain include tunnelling.", "An element's sites are numbered in the order in which the structure lists them.", "The heat capacity and the diffusivity too are the vibrations' alone.", "The supercells' electrons are smeared by 0.2 eV, which weakens any anomaly that comes from the Fermi surface.", "Wavevectors q are in the reciprocal axes of the conventional cell.", "The values leave out spin–orbit coupling."], "caution": "The crystal's structure or ground state is in some doubt; see the notes after the results.", "structure": {"cell": {"a": 8.349, "b": 3.752, "c": 6.425, "beta": 106.37}, "sites": [["Au", "2a", 0, 0, 0], ["Au", "2a", 0.5007, 0, 0.5346], ["Te", "2a", 0.6725, 0, 0.2565], ["S", "2a", 0.3514, 0, 0.7906]], "relaxed_in": "r²SCAN+rVV10", "starting_structure": "a calculated one from the Open Quantum Materials Database"}, "values": {"conductivity_W_per_m_K": 2.2, "conductivity_by_axis_W_per_m_K": {"a": 0.83, "b": 3.8, "c": 2.1}, "principal_conductivities_W_per_m_K": [0.68, 2.1, 3.8], "isotopically_pure_conductivity_W_per_m_K": 2.2, "conductivity_in_100_nm_grains_W_per_m_K": 1.8, "conductivity_by_axis_within_one_100_nm_grain_W_per_m_K": {"a": 0.69, "b": 3.2, "c": 1.8}, "frequency_below_which_heat_is_carried_in_100_nm_grains_cm-1": {"50%": 37, "90%": 82}, "percent_of_heat_by_the_lowest_three_branches_in_100_nm_grains": 66, "lattice_thermal_diffusivity_mm2_per_s": 1.3, "isochoric_heat_capacity_MJ_per_m3_K": 1.69, "heat_carriers": {"median_free_path_nm": 12, "median_speed_km_per_s": 1.3, "median_lifetime_ps": 9.4, "percent_of_heat_capacity_that_carries_half_the_heat": 4.5}, "heat_carriers_along_the_best_direction": {"median_speed_km_per_s": 1.3, "median_lifetime_ps": 8.6, "percent_of_heat_capacity_that_carries_half_the_heat": 2.9}, "heat_carriers_along_the_worst_direction": {"median_speed_km_per_s": 0.7, "median_lifetime_ps": 11, "percent_of_heat_capacity_that_carries_half_the_heat": 1.3}, "frequency_below_which_heat_is_carried_cm-1": {"50%": 34, "90%": 80}, "percent_of_heat_by_frequency_cm-1": {"0 to 10": 5, "10 to 20": 16, "20 to 30": 20, "30 to 40": 18, "40 to 50": 6, "50 to 60": 10, "60 to 70": 8, "70 to 80": 7, "80 to 90": 6, "over 90": 4}, "percent_of_heat_by_branch": {"1": 22, "2": 25, "3": 22, "4": 6, "5": 13, "6": 9, "7 to 12": 2}, "modes_that_carry_the_most_heat": [{"branch": 3, "at": "q = (0, 1/19, 0)", "equivalent_wavevectors": 2, "frequency_cm-1": 15, "speed_km_per_s": 3.1, "lifetime_ps": 65, "percent_of_heat": 1.3}, {"branch": 3, "at": "q = (1/9, 1/19, 0)", "equivalent_wavevectors": 4, "frequency_cm-1": 17, "speed_km_per_s": 2.9, "lifetime_ps": 33, "percent_of_heat": 1.0}, {"branch": 3, "at": "q = (0, 1/19, 1/11)", "equivalent_wavevectors": 4, "frequency_cm-1": 19, "speed_km_per_s": 2.9, "lifetime_ps": 25, "percent_of_heat": 0.7}, {"branch": 3, "at": "q = (0, 0, 1/11)", "equivalent_wavevectors": 2, "frequency_cm-1": 11, "speed_km_per_s": 2.2, "lifetime_ps": 66, "percent_of_heat": 0.7}, {"branch": 2, "at": "q = (0, 1/19, 1/11)", "equivalent_wavevectors": 4, "frequency_cm-1": 11, "speed_km_per_s": 1.7, "lifetime_ps": 63, "percent_of_heat": 0.7}, {"branch": 3, "at": "q = (1/9, 1/19, −1/11)", "equivalent_wavevectors": 4, "frequency_cm-1": 18, "speed_km_per_s": 2.5, "lifetime_ps": 29, "percent_of_heat": 0.6}, {"branch": 2, "at": "q = (2/9, 1/19, −1/11)", "equivalent_wavevectors": 4, "frequency_cm-1": 16, "speed_km_per_s": 2.7, "lifetime_ps": 29, "percent_of_heat": 0.6}, {"branch": 1, "at": "q = (1/9, 0, 0)", "equivalent_wavevectors": 2, "frequency_cm-1": 4, "speed_km_per_s": 1.4, "lifetime_ps": 150, "percent_of_heat": 0.5}], "heat_capacity_weighted_anharmonic_linewidth_percent_of_frequency": 2.7, "that_linewidth_without_four_phonon_scattering_percent": 1.0, "cubic_forces_at_classical_thermal_displacements_percent_of_harmonic": 29, "four_phonon_percent_of_heat_carrying_phonons_scattering": 28, "tunnelling_percent_of_conductivity": 2}, "ground_state": {"method": "r²SCAN+rVV10", "program": "dft", "energy_above_hull_meV_per_atom": 25, "magnetic_order": "none"}, "notes_on_the_results": {"notes": ["The direction of the lowest principal value lies 3° from the normal to b and c.", "In r²SCAN+rVV10 the crystal has no gap, or one of under 0.1 eV. Heat that electrons carry, which is most of a good metal's, is left out, and so is their scattering of phonons. In our test, InAs, InSb and black phosphorus, whose calculated gaps are under 0.1 eV, came within 13% of their measured conductivities. Cu, TiC and θ-TaN came within 15% of the lattice's part in published calculations that have that scattering, but W was 4 times as high. Al was about 2 to 3.5 times as high as published even without it. TiN, HfN, TaC and NbC, which were checked for their high values, were 4 to 9 times as high as published lattice parts.", "The conductivity would be 60% higher without four-phonon scattering, and 6% lower in the relaxation-time approximation. The rise without four-phonon scattering is more than those collisions' share suggests, partly since it rests on modes with little other scattering, which are sampled coarsely.", "Our own correction for the longest sound waves, which phono3py's mesh samples poorly, gives 4% of the conductivity.", "By the fitted force constants, the lowest optical mode at Γ is 52 cm⁻¹, with 88% of its kinetic energy on Au (56% on Au2 and 32% on Au1); and the lowest mode of the waves that double the cell, at q = (1, 0, 1/2), is 19 cm⁻¹, moving the atoms mostly along b, with 56% of its kinetic energy on Au (56% on Au1) and 36% on Te. Under 40 cm⁻¹ the fit can be off by tens of cm⁻¹, and can hide a weak instability. A mode can be low because its atoms are heavy, so these shares needn't show which atom is held most loosely.", "A separate calculation of its harmonic spectrum, by frozen waves, found no imaginary mode at its own wavevectors.", "The remaining notes are on the crystal's structure and ground state.", "The ground state's bands, in r²SCAN+rVV10, touch or overlap only slightly, and that functional can close a real gap."]}, "run_times": {"this_property": ["Drawing of randomly displaced supercells: 1 s on 4 vCPUs (AMD EPYC).", "r²SCAN+rVV10 single point, 254 runs: from 9 s (16 atoms, 48 k-points) to 48 s (32 atoms, 4×4×4 k-mesh) on 16 vCPUs, summing to 73 min.", "phono3py and FourPhonon, phonon Boltzmann transport with three-phonon scattering and randomly sampled four-phonon processes, after a fit of force constants to given forces (4 atoms, 3,762 three-phonon q-points): 8.2 min on 16 vCPUs (AMD EPYC).", "Together these used 22 vCPU-hours."]}}